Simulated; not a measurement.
{"formula": "Y2Ir3CuSi4", "space_group": "P-4m2", "property": "band gap", "method": {"name": "HSE06, without phonons or spin–orbit coupling", "program": "dft", "known_error": "In our tests HSE06 closed several narrow gaps, of up to 0.3 eV, and an optical one of 0.75 eV. A zero can also be false where the real crystal has a lower symmetry."}, "structure": {"cell": {"a": 4.087, "c": 9.879}, "sites": [["Y", "2g", 0, 0.5, 0.253], ["Ir", "1a", 0, 0, 0], ["Ir", "2g", 0, 0.5, 0.6286], ["Cu", "1b", 0.5, 0.5, 0], ["Si", "1c", 0.5, 0.5, 0.5], ["Si", "1d", 0, 0, 0.5], ["Si", "2g", 0, 0.5, 0.868]], "relaxed_in": "r²SCAN", "starting_structure": "a calculated one from the Alexandria database"}, "values": {"band_gap_eV": 0.0, "band_gap_with_spin_orbit_eV": null}, "ground_state": {"method": "r²SCAN", "program": "dft", "energy_above_hull_meV_per_atom": 68, "band_gap_eV": 0.0, "band_gap_with_spin_orbit_eV": 0.0, "magnetic_order": "none"}, "notes_on_the_results": {"notes": ["HSE06 with spin–orbit coupling wasn't run, since so plain a metal would have no gap with it either."]}, "run_times": {"this_property": ["HSE06 single point with band energies (10 atoms, 147 k-points, bands at 7 k-points): 31 s on 16 vCPUs (AMD EPYC)."]}}